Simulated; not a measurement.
{"material": "amorphous Si₅₈Y₃₀B₁₂ oxide", "family": "silicate glasses and oxynitrides", "design": {"base": "Si", "second": "B", "second_percent": 12, "third": "Y", "third_percent": 30, "fourth": null, "fourth_percent": 0, "nitrogen": 0}, "nominal_atomic_percent": {"B": 4.3, "O": 64.16, "Si": 20.79, "Y": 10.75}, "method": "One cell of this glass, which learned potentials quenched from the melt and DFT then relaxed. One cell's values scatter about the glass's. Springs kept the hot anions from pairing. So fast a quench leaves more disorder than a real glass has, and the composition may really crystallise or unmix. VASP then calculated the cells in r²SCAN+rVV10 at one k-point, without spin. A cell counts as relaxed if no force is over 0.15 eV/Å. A learned potential proposes how the ions follow a strain or a field, and directions in which it slides are pinned. That can leave one cell's modulus a fifth too high. The moduli are Voigt's averages, an upper bound. Neighbours are counted within 1.32 times the cation's usual distance to its three nearest anions, and their means are over the cations. The mean bond length averages each kind of bond's median. The formation energy is from the elements' crystals and molecules, whose runs had their own cutoff and k-meshes, with no correction. The electrons' responses are plain r²SCAN's. The spectrum is of independent electrons on a finer mesh, with the empty bands raised by HSE06's shift. Tauc's line is fitted where α is 30,000 to 200,000 per cm, and no gap is given where it ends well below the cells' lowest transitions. The index is at 633 nm, from ε∞ in a finite field, with that spectrum's dispersion.", "check_against_measurements": {"summary": "Against measurements on dense films and bulk glasses of oxides and oxynitrides, this method's mean error, and its root-mean-square error in a change, were: density 1% low and 5% (45 cases); Young's modulus 18% low and 21% (29 cases); index 1% high and 3% (34 cases); dielectric constant κ 3% low and 37% (76 cases); Tauc gap 13% low and 23% (31 cases, and 1 with no value). Over amorphous materials of all sorts, they were 1% high and 2% for 50 bond lengths, and 1% high and 13% for 53 coordination numbers. No formation energy or thermal conductivity was compared.", "properties": {"density": {"bar": "met", "least_change_taken_as_resolved": "12%"}, "Young's modulus": {"bar": "missed, with an error in a change of 21% (23% among films), against a bar of 11% and 64% for predicting no change", "least_change_taken_as_resolved": "26%"}, "refractive index": {"bar": "missed, with an error in a change of 4.1% among films, against a bar of 3.5% and 19% for predicting no change", "least_change_taken_as_resolved": "7%"}, "dielectric constant κ": {"bar": "missed, with an error in a change of 37% (45% among films), against a bar of 15% and 90% for predicting no change", "least_change_taken_as_resolved": "57%"}, "Tauc gap": {"bar": "missed, with an error in a change of 23%, against a bar of 9% and 39% for predicting no change", "least_change_taken_as_resolved": "26%"}, "mean bond length": {"bar": "missed, with an error in a change of 2.7% among films, against a bar of 2% and 22% for predicting no change", "least_change_taken_as_resolved": "4%"}, "mean coordination number": {"bar": "missed, with an error in a change of 13% (15% among films), against a bar of 10% and 69% for predicting no change", "least_change_taken_as_resolved": "17%"}}}, "atoms_in_the_cell": {"B": 4, "O": 66, "Si": 21, "Y": 12}, "density_g_per_cm3": 3.121, "youngs_modulus_gpa": 69.597, "mean_coordination": 4.486, "mean_bond_length_angstrom": 1.885, "formation_energy_ev_per_atom": -3.198, "bulk_modulus_gpa": 57.164, "shear_modulus_gpa": 26.828, "failures": [], "structure_from_the_learned_potential": {"cubic_cell_side_angstrom": 11.339, "positions_angstrom": {"B": [[1.928, 7.673, 10.005], [3.497, 1.005, 11.3], [4.585, 4.115, 7.602], [7.073, 3.841, 4.342]], "O": [[5.818, 4.582, 7.055], [2.058, 7.998, 5.141], [9.905, 3.033, 6.885], [2.593, 6.389, 2.292], [10.86, 0.529, 2.511], [8.044, 11.294, 3.657], [3.971, 4.87, 8.564], [1.214, 10.594, 7.132], [3.887, 3.067, 7.114], [2.459, 8.52, 10.972], [4.79, 9.755, 10.349], [1.227, 6.609, 10.548], [9.513, 6.098, 3.566], [6.348, 6.878, 9.078], [4.627, 0.2, 3.477], [4.335, 6.0, 5.334], [0.18, 5.284, 2.283], [6.89, 5.268, 4.698], [2.128, 7.841, 8.693], [1.121, 2.367, 7.168], [7.21, 4.713, 1.559], [6.447, 7.114, 6.451], [9.936, 7.169, 1.238], [1.197, 4.619, 5.479], [5.535, 0.142, 5.915], [5.404, 5.695, 11.218], [6.124, 11.298, 8.514], [7.866, 8.688, 8.023], [3.555, 10.822, 8.232], [9.962, 7.725, 9.82], [10.293, 5.271, 10.731], [7.329, 4.498, 9.89], [8.361, 3.433, 4.43], [7.942, 6.634, 11.186], [8.84, 5.509, 7.031], [3.609, 2.011, 10.466], [2.229, 3.9, 3.162], [10.968, 7.06, 5.745], [8.798, 10.908, 9.341], [11.196, 2.95, 4.259], [3.205, 10.667, 5.48], [10.723, 1.048, 8.519], [5.014, 9.09, 4.448], [7.989, 11.029, 6.784], [1.384, 4.098, 9.609], [2.516, 2.169, 4.803], [3.946, 9.704, 1.501], [9.021, 1.979, 1.526], [11.261, 9.595, 5.027], [7.713, 8.773, 2.73], [10.66, 0.659, 5.987], [6.898, 2.083, 7.121], [8.891, 10.623, 1.211], [5.179, 8.912, 7.879], [1.911, 4.313, 0.669], [5.967, 3.16, 4.01], [4.584, 3.892, 1.464], [2.758, 11.203, 11.06], [6.376, 10.761, 1.641], [10.496, 0.701, 11.086], [10.091, 9.649, 7.333], [5.434, 6.349, 2.463], [0.222, 7.786, 3.226], [8.804, 2.292, 9.783], [0.098, 5.704, 8.285], [4.22, 1.008, 1.215]], "Si": [[8.649, 10.138, 7.945], [10.684, 6.618, 2.577], [3.423, 9.741, 11.272], [6.626, 0.55, 7.042], [4.853, 10.996, 1.946], [6.448, 7.887, 7.844], [6.742, 5.933, 10.302], [1.785, 5.055, 2.042], [0.471, 8.07, 4.801], [9.667, 0.913, 9.725], [7.798, 10.34, 2.4], [9.892, 0.57, 1.259], [5.621, 5.103, 1.45], [0.425, 5.37, 9.845], [11.174, 10.473, 6.36], [9.578, 6.825, 11.035], [10.94, 1.854, 7.15], [5.807, 5.726, 5.854], [4.92, 10.282, 8.825], [4.67, 10.584, 4.844], [1.403, 3.329, 4.485]], "Y": [[3.794, 7.364, 3.716], [2.768, 9.034, 7.012], [3.467, 4.107, 10.679], [9.955, 7.203, 7.685], [7.585, 6.749, 2.817], [8.683, 3.614, 0.237], [1.937, 4.46, 7.499], [10.127, 4.787, 5.323], [4.134, 2.532, 3.18], [9.525, 1.479, 3.937], [8.02, 3.67, 7.926], [2.858, 1.075, 6.795]]}}, "structure_relaxed_by_dft": {"cubic_cell_side_angstrom": 11.361, "positions_angstrom": {"B": [[1.947, 7.698, 10.007], [3.521, 1.023, 11.319], [4.601, 4.111, 7.614], [7.086, 3.858, 4.36]], "O": [[5.835, 4.585, 7.066], [2.049, 8.013, 5.148], [9.927, 3.036, 6.894], [2.594, 6.385, 2.304], [10.872, 0.533, 2.527], [8.061, 11.321, 3.664], [3.981, 4.868, 8.578], [1.22, 10.601, 7.138], [3.908, 3.055, 7.127], [2.456, 8.56, 10.975], [4.799, 9.799, 10.367], [1.243, 6.627, 10.545], [9.519, 6.104, 3.562], [6.346, 6.902, 9.112], [4.642, 0.192, 3.483], [4.35, 6.023, 5.359], [0.18, 5.287, 2.31], [6.91, 5.29, 4.72], [2.167, 7.858, 8.692], [1.125, 2.366, 7.172], [7.209, 4.717, 1.573], [6.466, 7.127, 6.483], [9.971, 7.168, 1.224], [1.2, 4.62, 5.485], [5.559, 0.13, 5.919], [5.418, 5.708, 11.25], [6.127, 11.337, 8.524], [7.884, 8.707, 8.054], [3.558, 10.844, 8.241], [9.975, 7.738, 9.826], [10.319, 5.283, 10.74], [7.334, 4.506, 9.902], [8.373, 3.444, 4.449], [7.964, 6.632, 11.204], [8.859, 5.518, 7.042], [3.645, 2.039, 10.492], [2.224, 3.893, 3.159], [10.977, 7.061, 5.747], [8.812, 10.94, 9.36], [11.215, 2.948, 4.27], [3.219, 10.697, 5.49], [10.743, 1.058, 8.541], [5.015, 9.095, 4.469], [8.001, 11.034, 6.801], [1.395, 4.111, 9.613], [2.525, 2.176, 4.811], [3.953, 9.731, 1.497], [9.042, 1.987, 1.529], [11.264, 9.601, 5.044], [7.753, 8.791, 2.751], [10.678, 0.652, 6.009], [6.939, 2.082, 7.117], [8.901, 10.654, 1.213], [5.199, 8.94, 7.901], [1.888, 4.321, 0.66], [5.968, 3.193, 4.023], [4.57, 3.915, 1.48], [2.771, 11.245, 11.081], [6.389, 10.768, 1.654], [10.515, 0.696, 11.112], [10.114, 9.67, 7.36], [5.44, 6.369, 2.476], [0.202, 7.799, 3.232], [8.827, 2.305, 9.811], [0.1, 5.714, 8.29], [4.248, 1.012, 1.213]], "Si": [[8.669, 10.155, 7.968], [10.697, 6.622, 2.575], [3.426, 9.774, 11.288], [6.644, 0.549, 7.049], [4.865, 11.019, 1.949], [6.464, 7.908, 7.875], [6.753, 5.943, 10.324], [1.781, 5.051, 2.044], [0.46, 8.079, 4.807], [9.688, 0.92, 9.751], [7.817, 10.36, 2.407], [9.911, 0.574, 1.267], [5.623, 5.117, 1.463], [0.43, 5.384, 9.856], [11.193, 10.485, 6.378], [9.598, 6.833, 11.044], [10.962, 1.855, 7.165], [5.827, 5.742, 5.882], [4.927, 10.315, 8.837], [4.685, 10.6, 4.851], [1.403, 3.329, 4.489]], "Y": [[3.785, 7.371, 3.729], [2.787, 9.053, 7.012], [3.465, 4.13, 10.701], [9.974, 7.21, 7.693], [7.59, 6.769, 2.851], [8.683, 3.617, 0.249], [1.941, 4.462, 7.508], [10.14, 4.792, 5.33], [4.147, 2.542, 3.191], [9.542, 1.483, 3.958], [8.043, 3.676, 7.941], [2.868, 1.077, 6.801]]}}, "run_times": ["melt and quench on the learned potential PET-MAD-S 1.6 (with VASP's single points, to correct its pressure), 6 runs (98 to 103 atoms): 6,196 to 7,211 s each on 4 vCPUs (AMD EPYC).", "r²SCAN+rVV10 relaxation in VASP, 6 runs (98 to 103 atoms): 332 to 748 s each on 16 vCPUs (AMD EPYC, Intel Xeon).", "r²SCAN response to a field in VASP, 4 runs (98 to 103 atoms): 1,384 to 1,997 s each on 16 vCPUs (AMD EPYC, Intel Xeon).", "r²SCAN+rVV10 force constants in VASP, 4 runs (98 to 103 atoms): 618 to 797 s each on 16 vCPUs (AMD EPYC).", "r²SCAN+rVV10 elastic constants in VASP, 6 runs (98 to 103 atoms): 671 to 1,263 s each on 16 vCPUs (AMD EPYC, Intel Xeon).", "HSE06 levels in VASP, 4 runs (98 to 103 atoms): 152 to 240 s each on 16 vCPUs (AMD EPYC, Intel Xeon).", "r²SCAN optical spectrum in VASP, 4 runs (98 to 103 atoms): 650 to 972 s each on 16 vCPUs (AMD EPYC).", "r²SCAN response to a field in VASP (again, by damped steps, as the Born charges had missed their sum rule) (98 atoms): 3,608 s on 16 vCPUs (AMD EPYC)."]}